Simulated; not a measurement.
{"formula": "La3Rh2Ir", "space_group": "C2/m", "property": "Mössbauer parameters", "of": {"nucleus": "193Ir"}, "method": {"name": "r²SCAN", "program": "dft", "known_error": "These runs use's own PAW data, which differ from the ground state's."}, "notes": ["Spin–orbit coupling is left out, which can move the gradients at and beside Ir. In our tests it moved some heavy elements' by next to nothing, and Bi's in Bi₂Se₃ by over half."], "structure": {"cell": {"a": 14.005, "b": 4.425, "c": 9.656, "beta": 94.22}, "sites": [["La", "4i", 0.0273, 0, 0.3064], ["La", "4i", 0.3058, 0, 0.361], ["La", "4i", 0.362, 0, 0.9715], ["Rh", "4i", 0.1672, 0, 0.8333], ["Rh", "4i", 0.3324, 0, 0.6656], ["Ir", "2a", 0, 0, 0], ["Ir", "2d", 0, 0.5, 0.5]], "relaxed_in": "r²SCAN", "starting_structure": "a guess, made by putting other elements into another crystal's structure, and relaxing or resizing it with learned potentials"}, "values": {"sites": {"Ir1": {"isomer_shift_mm_per_s": 2.6, "quadrupole_splitting_mm_per_s": -6.13, "Vzz_1e21_V_per_m2": -39.7, "asymmetry": 0.04, "Vzz_axis": "towards a neighbouring Rh"}, "Ir2": {"isomer_shift_mm_per_s": 2.62, "quadrupole_splitting_mm_per_s": -6.09, "Vzz_1e21_V_per_m2": -39.5, "asymmetry": 0.01, "Vzz_axis": "towards a neighbouring Rh"}}, "mean_isomer_shift_mm_per_s": 2.61}, "ground_state": {"method": "r²SCAN", "program": "dft", "energy_above_hull_meV_per_atom": 0, "magnetic_order": "none"}, "notes_on_the_results": {"notes": ["The parameters are for atoms at rest. Velocities are for the γ ray of 73 keV. The splitting has the sign of eQVzz, for the ground level's tabulated quadrupole moment Q of +751 mb (Stone, IAEA, INDC(NDS)-0833, 2021). A site's number counts its element's sites in the structure's order.", "By Löwdin's projections in the DFT code, Ir1's d orbitals hold 8.16 electrons, and dxy + dx²−y² − (dxz + dyz)/2 − dz² is +0.07, with z along the axis of Vzz; Ir2's d orbitals hold 8.16 electrons, and dxy + dx²−y² − (dxz + dyz)/2 − dz² is +0.08, with z along the axis of Vzz. These counts move charge from anions to cations, so they compare only between sites with like neighbours, and to about 0.03 electron. A positive imbalance makes Vzz more positive, but uneven p orbitals, which aren't counted, often outweigh it.", "The isomer shift is against Ir metal, from the density at the nucleus by a straight line that is fitted to the measured shifts of 7 sites. So few sites make the known error itself unsure, and five of them are complex ions, which we calculated in salts of our own choice."]}, "run_times": {"this_property": ["r²SCAN single point with electric field gradients (12 atoms, 750 k-points): 83 s on 16 vCPUs (Intel Xeon).", "r²SCAN single point with electric field gradients on a coarser k-mesh as a check (12 atoms, 324 k-points): 75 s on 4 vCPUs (Intel Xeon).", "r²SCAN single point (12 atoms, 324 k-points): 21 s on 16 vCPUs (AMD EPYC).", "Together these used 33 vCPU-minutes."]}}